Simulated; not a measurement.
{"formula": "MgCdSe2", "space_group": "R3m", "property": "point defect", "of": {"defect": "interstitial Se"}, "method": {"name": "r²SCAN+rVV10 supercell at one k-point, searched from several starting structures in PBEsol, corrected for its size, and set against HSE06's band edges", "program": "VASP 6.6.1, with our DFT code for the band edges and the permittivity, and pydefect 0.10.1 for the correction"}, "notes": ["Charges from +2 to −2 were calculated, in a supercell of 48 atoms whose images lie 11.3 Å apart. There, at one mean-value k-point, away from Γ, VASP relaxed 17 defect structures with PBEsol, and then, with r²SCAN+rVV10, the best at each charge that the defect held. A relaxation stops, often at its first step in the second functional, once it is predicted to gain under 4 meV more in the first or 8 meV in the second, and that gain is counted. One that runs out of steps may have up to 50 meV left. The size correction (after Kumagai and Oba) uses a static permittivity of 7.9 to 8.1 by axis.", "The remaining notes are on the crystal's structure and ground state.", "The gap in r²SCAN+rVV10 is typically 20 to 30% too narrow, by our tests."], "caution": "Some of these results are doubtful; see the notes after them.", "values": {"host_band_gap_eV": 2.31, "stable_charges": [2, 1, 0], "transition_levels": [{"charges": "+2/+1", "above_valence_band_eV": 0.1, "below_conduction_band_eV": 2.21}, {"charges": "+1/0", "above_valence_band_eV": 0.19, "below_conduction_band_eV": 2.12}], "formation_energy_with_fermi_level_at_valence_band_top_eV": {"+2": 1.17, "+1": 1.27, "0": 1.46, "-1": 4.51, "-2": 6.53}, "formation_energy_with_fermi_level_in_mid_gap_eV": 1.46, "growth_for_these_energies": {"favours_the_defect": "most", "chemical_potentials_from_elements_at_0_K_eV": {"Se": -0.07}, "in_equilibrium_with": ["the phases into which the crystal would decompose, in its place", "solid MgSe from the Materials Project", "solid MgSe₂ from the Materials Project"]}, "opposite_growth": {"chemical_potentials_from_elements_at_0_K_eV": {"Se": -1.45}, "in_equilibrium_with": ["the phases into which the crystal would decompose, in its place", "elemental Cd", "solid CdSe from the Materials Project"], "adds_to_formation_energy_eV": 1.39}, "unpaired_electrons": {"+2": 0, "+1": 1, "0": 0}, "capture_of_a_carrier": {"charge_before": 1, "captures": "electron", "zero_phonon_line_eV": 2.12, "relaxation_energy_eV": 0.27, "mean_phonon_energy_meV": 29, "huang_rhys_factor": 9.1, "classical_barrier_to_nonradiative_capture_eV": 3.21, "emission_peak_if_radiative_eV": 1.85, "emission_width_at_300_K_eV": 0.29}}, "structure": {"cell": {"a": 4.256, "c": 20.802}, "sites": [["Mg", "3a", 0, 0, 0], ["Cd", "3a", 0, 0, 0.4979], ["Se", "3a", 0, 0, 0.3709], ["Se", "3a", 0, 0, 0.8768]], "relaxed_in": "r²SCAN+rVV10", "starting_structure": "a calculated one from the Alexandria database"}, "ground_state": {"method": "r²SCAN+rVV10", "program": "our DFT code", "energy_above_hull_meV_per_atom": 15, "magnetic_order": "none"}, "notes_on_the_results": {"notes": ["Aligned by the mean electrostatic potential, HSE06's valence-band top lies 0.30 eV below r²SCAN+rVV10's, and its conduction-band bottom 0.18 eV above r²SCAN+rVV10's, whose gap is 1.83 eV with the supercell's settings. Unless it is said below, a deep level stays put while those edges move, so its depth changes by that edge's shift.", "No negative state was found to be stable in the gap (though the crossing (0/−2) lies only 0.22 eV inside the conduction band).", "At a charge of 0, it has 1 Se at 2.41 Å and 3 Mg at 2.49 to 2.74 Å, and one Se atom has moved 1.3 Å away from it. At a charge of +1, with one unpaired electron and 53% of the atoms' spin on two Se, it has 1 Se at 2.35 Å and 3 Mg at 2.61 to 2.79 Å, and one Se atom has moved 1.2 Å away from it. At a charge of +2, it has 2 Se at 2.41 to 2.45 Å and 1 Mg at 2.66 Å, and one Mg atom has moved 1.6 Å away from it.", "At a charge of −2 it or the atoms near it can rearrange, but the best such structure that was found misses being stable by 0.45 eV where it comes nearest: it has 3 Mg at 2.59 to 2.69 Å, 3 Cd at 2.69 to 2.94 Å and 3 Se at 3.15 Å, and 2 Se atoms have moved 0.5 to 0.7 Å away from it.", "These energies put the crystal 15 meV per atom above its competing phases of other formulas, which is within the functional's error, so it is taken as level with them, which narrows the chemical potentials' range or fixes them. From its element at 0 K, whatever else that would form, it costs 0.07 eV less.", "At a charge of +1 the defect can capture an electron from the conduction-band bottom, which frees 2.12 eV. The atoms then move, by 1.9 amu^½ Å in mass-weighted distance, and give 0.27 eV to phonons, so the emission peaks at 1.85 eV. Of that relaxation, 0.11 eV is the correction for the cell's size, mostly for the ions' polarisation beyond it. The motion and its forces are only those within the cell. By the forces that set off that motion, the phonons' mean energy is 29 meV, and so the Huang–Rhys factor is 9.1. That makes the band 0.21 eV wide at half its height in the cold, and 0.29 eV at 300 K. The two states' parabolas cross 3.2 eV up, which is the classical barrier to capture without light. Any error in HSE06's gap passes into these energies. Stiff modes rule the phonons' mean energy, so the Huang–Rhys factor is a lower bound. In our tests in GaN, this method's emission peaks were 0.15 to 0.9 eV too low.", "That near the valence-band top, and at so high a charge, (+2/+1) may not lie in the gap at all, given the error of the correction for the cell's size.", "The level (+2/+1) lies inside r²SCAN's own valence band, and would leave the gap if it moved with that edge to HSE06's. The level (+1/0) lies inside r²SCAN's own valence band, and would leave the gap if it moved with that edge to HSE06's. The charge +1 is stable by only 0.05 eV, which is within this method's error, so it may not be stable at all. Each charge's spin was chosen at a k-point that splits degenerate levels, and in PBEsol unless another came close there, so a higher one may be the true one. Only its likeliest places were calculated, so a lower one may have been missed. Only the nearest neighbours are listed, so longer bonds may be left out.", "Another form of this crystal is 1 meV per atom lower, so this one may be unstable to a distortion that this supercell can't hold."], "on_the_method": {"known_error": "This sort of defect wasn't checked systematically, but donors' levels deeper than 0.1 eV were 0.4 eV from measured ones on average, and anion vacancies' 0.6 eV; formation energies were 0.5 eV off for Schottky and Frenkel pairs, nearly all in halides, and a like calculation of neutral oxygen vacancies was 0.8 eV off."}}, "run_times": {"this_property": ["Our DFT code, r²SCAN single point, 2 runs (4 atoms): 6 s (108 k-points) and 9 s (392 k-points) on 4 vCPUs (AMD EPYC).", "Our DFT code, r²SCAN single point with band energies, 3 runs (4 atoms): from 6 s (108 k-points, bands at 3 k-points) to 9 s (108 k-points, bands at 68 k-points) on 4 vCPUs, summing to 21 s.", "Our DFT code, HSE06 single point (4 atoms, 108 k-points): 11 s on 16 vCPUs (Intel Xeon).", "Our DFT code, r²SCAN DFPT Γ-point phonons, permittivity and Born charges with their ground state (4 atoms, 196 k-points, further k-points of its own for the field's response): 69 s on 4 vCPUs (Intel Xeon).", "pydefect, finite-size charge corrections, 17 runs: 1 to 3 s each on 4 vCPUs (AMD EPYC), summing to 33 s.", "Its runs, timed or not, include those on the perfect crystal, and any on an element, but not those behind its hull of competing phases."]}}